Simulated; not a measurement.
{"formula": "Cd3BeS4", "space_group": "P-43m", "property": "point defect", "of": {"defect": "S vacancy"}, "method": {"name": "HSE06 supercell at one k-point, with the atoms held where r²SCAN left them after a search in PBEsol, and corrected for its size", "program": "VASP 6.6.1, with our DFT code for the band gap and the permittivities, and pydefect 0.10.1 for the correction", "known_error": "Seven anion vacancies' levels were 0.5 eV from measured ones on average."}, "notes": ["The remaining notes are on the crystal's structure and ground state.", "The gap in r²SCAN is typically 20 to 30% too narrow, by our tests."], "caution": "Some of these results are doubtful; see the notes after them.", "structure": {"cell": {"a": 5.616}, "sites": [["Cd", "3c", 0, 0.5, 0.5], ["Be", "1a", 0, 0, 0], ["S", "4e", 0.2216, 0.2216, 0.2216]], "relaxed_in": "r²SCAN", "starting_structure": "a calculated one from the Alexandria database"}, "values": {"host_band_gap_eV": 2.76, "stable_charges": [2, 0], "transition_levels": [{"charges": "+2/0", "above_valence_band_eV": 1.26, "below_conduction_band_eV": 1.5}]}, "ground_state": {"method": "r²SCAN", "program": "our DFT code", "energy_above_hull_meV_per_atom": 51, "magnetic_order": "none"}, "notes_on_the_results": {"notes": ["Charges from +2 to −4 were calculated, in a supercell of 48 atoms whose images lie 9.7 Å apart. There, at one mean-value k-point, away from Γ, VASP relaxed 20 defect structures with PBEsol, and then, with r²SCAN, the best at each charge that the defect held. A relaxation stops, often at its first step in the second functional, once it is predicted to gain under 4 meV more in the first or 8 meV in the second, and that gain is counted. One that runs out of steps may have up to 50 meV left. The size correction (after Kumagai and Oba) uses a static permittivity of 9.0.", "VASP then ran HSE06 on three of the defect's structures and on the perfect cell, with the atoms held. Those are the states that were stable in r²SCAN or might become so, and the hybrid hasn't tested any other charge. The valence-band top is the perfect cell's highest level, moved by r²SCAN's step from its k-point to the true top, and the gap of 2.8 eV is HSE06's by our DFT code.", "As the Fermi level rises through the gap, the defect's charge goes from +2 to 0. (+2/0) lies 1.26 eV above the valence-band top and 1.50 eV below the conduction-band bottom. It takes more than one electron at once (negative U), and there the charge +1 lies 0.44 eV higher. No negative state was found to be stable in the gap.", "Counting from the valence-band top, the study from r²SCAN's energies, in the same gap, has (+2/0) at 1.11 eV.", "At a charge of +2, its nearest Be (at first 2.16 Å away) moves about 0.65 Å outwards, and its 3 nearest Cd (at first 2.54 Å away) move about 0.55 Å outwards. At a charge of 0, its nearest Be (at first 2.16 Å away) moves about 0.65 Å outwards, and its 3 nearest Cd (at first 2.54 Å away) move about 0.45 Å inwards.", "HSE06 often makes so wide a gap too narrow, by a few tenths of an eV or, in the widest, by over 2 eV, so levels may lie further from one edge or both than is given, and one just inside the true gap may be missed."]}, "run_times": {"this_property": ["Our DFT code, r²SCAN single point (8 atoms, 54 k-points): 6 s on 4 vCPUs (AMD EPYC).", "Our DFT code, HSE06 single point with band energies (8 atoms, 54 k-points, bands at 2 k-points): 23 s on 16 vCPUs (AMD EPYC).", "Our DFT code, r²SCAN single point with band energies (8 atoms, 5×5×5 k-mesh, bands at 4 k-points): 6 s on 4 vCPUs (AMD EPYC).", "Our DFT code, r²SCAN DFPT Γ-point phonons, permittivity and Born charges with their ground state (8 atoms, 5×5×5 k-mesh, further k-points of its own for the field's response): 24 s on 16 vCPUs (AMD EPYC).", "pydefect, finite-size charge corrections, 24 runs: 2 to 4 s each on 4 vCPUs (AMD EPYC), summing to 69 s.", "Its runs, timed or not, include those on the perfect crystal, and the semilocal search for the defect's structures."]}}